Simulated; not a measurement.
{"formula": "YCo2Si2", "space_group": "I4/mmm", "property": "phonon spectrum", "method": {"name": "harmonic phonons by finite displacements in r²SCAN", "program": "The DFT code for the forces and phonopy 4.13 for the interpolation, with our own scripts for the force constants and sums", "known_error": "In our tests on crystals that r²SCAN makes metals without moments, the entropy at 298 K was typically 2% from the measured one and at worst 13% too low (13 crystals), the highest optical frequency at Γ, without any longitudinal shift, typically 4% and at worst 14% (14), and the zone's boundary wasn't tested."}, "notes": ["The force constants are from frozen waves at 10 distinct wavevectors, on a superlattice that is at least 10 Å across.", "The electrons are smeared by 0.15 eV, which weakens any anomaly that comes from the Fermi surface.", "The sums over the modes are given whether or not the crystal survives to each temperature, and leave out anharmonicity, thermal expansion and the electrons' part.", "The k-points can move a metal's low modes far: in our tests a denser mesh raised one by half in one metal, and made a large imaginary one real in another.", "An instability that the Fermi surface causes between the calculated wavevectors could be missed, as could a weak one to a uniform strain.", "The Debye temperature is that of a Debye spectrum with the same mean frequency, and can lie far from the usual one, which rests on the sound waves.", "The dispersion's lines are in the reciprocal axes of the conventional cell, and run from Γ up to the wave that doubles the primitive cell. A point with * is interpolated, which is least sure for the lowest branches, and can make a real mode imaginary.", "Wavevectors q are in the reciprocal axes of the conventional cell."], "structure": {"cell": {"a": 3.851, "c": 9.733}, "sites": [["Y", "2a", 0, 0, 0], ["Co", "4d", 0, 0.5, 0.25], ["Si", "4e", 0, 0, 0.3704]], "relaxed_in": "r²SCAN", "starting_structure": "a calculated one from the Materials Project"}, "values": {"has_imaginary_modes": false, "highest_frequency_cm-1": 410, "optical_frequencies_at_gamma_cm-1": [177, 177, 180, 238, 242, 242, 366, 394, 394, 403, 403, 410], "frequencies_at_zone_boundary_cm-1": {"q = (1/2, 0, 1/2)": [132, 156, 164, 166, 182, 200, 206, 241, 249, 356, 384, 388, 391, 397, 398], "q = (0, 0, 1)": [133, 133, 139, 139, 143, 177, 232, 232, 240, 352, 376, 392, 392, 400, 400], "q = (1/2, 1/2, 0)": [136, 145, 153, 180, 192, 195, 223, 248, 248, 371, 386, 388, 392, 397, 405]}, "dispersion_cm-1": {"(ζ, 0, 0)": {"ζ = 0": [0, 0, 0, 177, 177, 180, 238, 242, 242, 366, 393, 393, 403, 403, 410], "ζ = 1/4*": [93, 95, 137, 165, 182, 182, 231, 232, 254, 363, 391, 393, 396, 400, 401], "ζ = 1/2": [131, 158, 161, 176, 187, 194, 197, 244, 249, 359, 377, 391, 392, 397, 398], "ζ = 3/4*": [121, 131, 152, 154, 188, 190, 219, 231, 244, 347, 379, 393, 394, 395, 398], "ζ = 1": [133, 133, 139, 139, 143, 177, 232, 232, 240, 352, 376, 392, 392, 400, 400]}, "(ζ, ζ, 0)": {"ζ = 0": [0, 0, 0, 177, 177, 180, 238, 242, 242, 366, 393, 393, 403, 403, 410], "ζ = 1/8*": [59, 68, 106, 172, 180, 180, 233, 240, 248, 363, 394, 394, 400, 400, 404], "ζ = 1/4": [108, 125, 158, 171, 188, 190, 228, 229, 255, 361, 381, 393, 397, 399, 402], "ζ = 3/8*": [136, 141, 160, 170, 185, 211, 220, 238, 252, 366, 380, 389, 394, 401, 402], "ζ = 1/2": [136, 145, 153, 180, 192, 195, 223, 248, 248, 371, 386, 388, 392, 397, 405]}, "(0, 0, ζ)": {"ζ = 0": [0, 0, 0, 177, 177, 180, 238, 242, 242, 366, 393, 393, 403, 403, 410], "ζ = 1/4*": [39, 39, 54, 175, 175, 178, 238, 242, 242, 364, 393, 393, 403, 403, 405], "ζ = 1/2": [75, 75, 102, 168, 168, 176, 239, 239, 239, 360, 393, 393, 394, 402, 402], "ζ = 3/4*": [108, 108, 134, 156, 156, 175, 234, 234, 240, 355, 381, 392, 392, 400, 400], "ζ = 1": [133, 133, 139, 139, 143, 177, 232, 232, 240, 352, 376, 392, 392, 400, 400]}}, "density_of_states": {"bin_width_cm-1": 25, "percent_of_modes": [0, 0, 1, 1, 3, 9, 11, 12, 6, 14, 3, 0, 0, 1, 6, 27, 6]}, "mean_frequency_cm-1": 265, "mean_frequency_by_element_cm-1": {"Y": 155, "Co": 239, "Si": 346}, "debye_temperature_of_the_mean_frequency_K": 509, "widest_gap_cm-1": 92, "branch_groups": [{"branches": 9, "range_cm-1": [0, 255], "kinetic_energy_percent": {"Co": 54, "Y": 33, "Si": 14}}, {"branches": 6, "range_cm-1": [347, 410], "kinetic_energy_percent": {"Si": 80, "Co": 20}}], "zero_point_energy_meV_per_atom": 49.3, "vibrational_free_energy_meV_per_atom": {"50 K": 49, "100 K": 48, "200 K": 37, "298 K": 18, "600 K": -81, "1000 K": -271}, "vibrational_entropy_J_per_K_mol_atoms": {"50 K": 0.9, "100 K": 5.0, "200 K": 14.9, "298 K": 22.9, "600 K": 39.0, "1000 K": 51.4}, "isochoric_heat_capacity_J_per_K_mol_atoms": {"50 K": 2.7, "100 K": 9.8, "200 K": 18.3, "298 K": 21.5, "600 K": 24.0, "1000 K": 24.6}, "isochoric_specific_heat_at_298_K_J_per_g_K": 0.409, "mean_on_site_force_constant_N_per_m": {"Y": 135, "Co": 222, "Si": 211}, "rms_displacement_along_one_axis_at_298_K_Å": {"Y": 0.065, "Co": 0.059, "Si": 0.063}, "rms_displacement_along_one_axis_at_0_K_Å": {"Y": 0.036, "Co": 0.037, "Si": 0.044}, "rms_displacement_by_axis_at_298_K_Å": {"Y": {"c": 0.07, "perpendicular to c": 0.062}, "Co": {"c": 0.064, "perpendicular to c": 0.057}, "Si": {"c": 0.066, "perpendicular to c": 0.062}}}, "ground_state": {"method": "r²SCAN", "program": "dft", "energy_above_hull_meV_per_atom": 0, "magnetic_order": "none"}, "notes_on_the_results": {"notes": ["The zone's boundary is listed only where a wave doubles the cell. The softest mode there has 94% of its kinetic energy on Y, and moves the atoms mostly along c. Y moves furthest."]}, "run_times": {"this_property": ["r²SCAN single point (5 atoms, 2,048 k-points): 10 s on 4 vCPUs (AMD EPYC).", "r²SCAN single point, 35 runs: from 22 s (5 atoms, 2,048 k-points) to 98 s (20 atoms, 512 k-points) on 16 vCPUs (AMD EPYC), summing to 34 min.", "phonopy, phonon spectrum and thermal properties from given force constants (5 atoms): 2 s on 4 vCPUs (AMD EPYC).", "phonopy, phonon density of states from given force constants (5 atoms): 2 s on 4 vCPUs (AMD EPYC).", "phonopy, phonon dispersion from given force constants (5 atoms): 2 s on 4 vCPUs (AMD EPYC).", "Together these used 9.1 vCPU-hours."]}}